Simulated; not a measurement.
{"formula": "Y3AuAl3Sn2", "space_group": "P-62m", "property": "electric field gradients and quadrupole couplings", "method": {"name": "r²SCAN", "program": "dft", "known_error": "These runs use's own PAW data, which differ from the ground state's."}, "notes": ["The gradients are for atoms at rest. Vzz is the tensor's principal value of largest size. A coupling is the size of eQVzz/h, for the isotope's tabulated quadrupole moment Q (Stone, IAEA, INDC(NDS)-0833, 2021).", "Spin–orbit coupling is left out, which can move the gradients at and beside Au and Sn. In our tests it moved some heavy elements' by next to nothing, and Bi's in Bi₂Se₃ by over half."], "caution": "Some of these results are doubtful; see the notes after them.", "values": {"sites": {"Y": {"Vzz_1e21_V_per_m2": -0.83, "asymmetry": 0.82}, "Au": {"Vzz_1e21_V_per_m2": -7.62, "asymmetry": 0.0, "Vzz_axis": "along c", "isotope": "197Au", "quadrupole_coupling_size_MHz": 101, "highest_NQR_line_MHz": 50.4}, "Al": {"Vzz_1e21_V_per_m2": 1.0, "asymmetry": 0.53, "isotope": "27Al", "quadrupole_coupling_size_MHz": 3.56, "highest_NQR_line_MHz": 1.02}, "Sn": {"Vzz_1e21_V_per_m2": -16.7, "asymmetry": 0.0}}}, "structure": {"cell": {"a": 7.323, "c": 4.351}, "sites": [["Y", "3f", 0.3995, 0, 0], ["Au", "1a", 0, 0, 0], ["Al", "3g", 0.7744, 0, 0.5], ["Sn", "2d", "1/3", "2/3", 0.5]], "relaxed_in": "r²SCAN", "starting_structure": "a calculated one from the Alexandria database"}, "ground_state": {"method": "r²SCAN", "program": "dft", "energy_above_hull_meV_per_atom": 42, "magnetic_order": "none"}, "notes_on_the_results": {"notes": ["By Löwdin's projections in the DFT code, Au's d orbitals hold 9.52 electrons, and dxy + dx²−y² − (dxz + dyz)/2 − dz² is +0.03, with z along the axis of Vzz. These counts move charge from anions to cations, so they compare only between sites with like neighbours, and to about 0.03 electron. A positive imbalance makes Vzz more positive, but uneven p orbitals, which aren't counted, often outweigh it.", "The gradient at Au is less sure than the known error says. Those of linear gold(I) were 11 to 38% too small, and those of square-planar gold(III) up to 1.9 mm/s off, most of all where the measured one is near zero.", "At Y, Al and Sn, a coarser mesh of k-points may change the gradient by up to a quarter, or by 0.04 × 10²¹ V/m² where it is small.", "Where the asymmetry is near 1, Vzz's sign and axis say little."]}, "run_times": {"this_property": ["r²SCAN single point with electric field gradients (9 atoms, 2,299 k-points): 55 s on 4 vCPUs (Intel Xeon).", "r²SCAN single point with electric field gradients on a coarser k-mesh as a check (9 atoms, 1,215 k-points): 61 s on 4 vCPUs (Intel Xeon).", "r²SCAN single point (9 atoms, 588 k-points): 16 s on 4 vCPUs (AMD EPYC).", "Together these used 8.8 vCPU-minutes."]}}